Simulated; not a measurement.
{"formula": "Cs2RhVS4", "space_group": "Fddd", "property": "altermagnetism and spin splitting", "method": {"name": "r²SCAN+rVV10", "program": "dft", "known_error": "Its classing of a given order agreed with a second analysis for all 137 antiferromagnets in our tests, so it is as sure as the calculated order and structure."}, "notes": ["The remaining notes are on the crystal's structure and ground state.", "Without a U, the gap in r²SCAN+rVV10 of a compound with moments on an open d shell can be several times too narrow.", "r²SCAN+rVV10 can choose the wrong magnetic order, or give one to a crystal that really has none."], "caution": "The crystal's structure or ground state is in some doubt; see the notes after the results.", "structure": {"origin_choice": 2, "cell": {"a": 5.603, "b": 13.711, "c": 24.259}, "sites": [["Cs", "16g", 0.125, 0.125, 0.4475], ["Rh", "8a", 0.125, 0.125, 0.125], ["V", "8b", 0.125, 0.125, 0.625], ["S", "32h", 0.1049, 0.2837, 0.9263]], "relaxed_in": "r²SCAN+rVV10", "starting_structure": "a calculated one from the Alexandria database"}, "values": {"is_altermagnet": false, "largest_spin_moment_within_a_sphere_μB": 0.99}, "ground_state": {"method": "r²SCAN+rVV10", "program": "dft", "energy_above_hull_meV_per_atom": 69, "magnetic_order": "antiferromagnetic"}, "notes_on_the_results": {"notes": ["In the calculated order, spins are parallel out to 5.60 Å, and opposed in half of the Rh–Rh pairs at 7.11 Å and in all at 7.41 Å. The real crystal's pattern can be another.", "It isn't an altermagnet, since a translation takes one spin's atoms to the other's, which makes the two spins' bands the same at every k-point. None of the orders that were searched is one.", "The remaining notes are on the crystal's structure and ground state.", "The ground state leaves out spin–orbit coupling, which is strong on Rh, and can change or remove the moments, and with them the order and any gap."]}}